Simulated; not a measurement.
{"formula": "MnPO4·H2O", "space_group": "C2/c", "property": "orbital make-up of the electronic states", "method": {"name": "r²SCAN+U (U = 1.7 eV on Mn), with Löwdin's projections of the states", "program": "our DFT code", "known_error": "In our tests on eleven compounds of Cr to Ni, VASP's U, which acts on other orbitals than our DFT code's, gave the d states 1 to 9 points more of the valence edge, in one made the lowest empty state another band's, and moved the d states' centre up by up to 0.4 eV and the anion's p down by up to 0.6 in the five where those were compared, while another choice of orbitals often changes a share by 10 to 60% of itself."}, "notes": ["Our DFT code projects the states on free atoms' orbitals, made orthogonal by Löwdin's method, and our own script averages over energy, so counts and shares are approximate.", "A shell's centre is the mean energy of the middle 80% of its filled states, over all its element's atoms, and its marks are the means around their 10% and 90% points. Its count includes its share of the bonds, so a formally empty shell has one too.", "What a shell has below the lowest energy that is counted, as in the 2s bands of N, O and F, is left out, so its count can be short.", "Energies are from the valence-band top, and states are counted down to −12 eV. A shell may have gaps between its marks, so its centre is a mean and needn't be a level. Weight in a distant band can pull a mark far out, and the centre too.", "The U lowers the filled states of the shell that it acts on and raises the empty ones, so these figures depend on its size.", "The shares of the highest filled and the lowest empty state are means over any states that are degenerate with them. Those within 0.3 eV can differ, since a flatter band nearby can outweigh that state.", "The rest of the states lies in shells that aren't named, such as most elements' outer s, or in no orbital, as between the atoms. Most metals' empty p shells aren't projected on, so their neighbours' counts and shares take in part of that weight.", "The remaining notes are on the crystal's structure and ground state.", "In our tests on oxides, the gap in r²SCAN with a U missed measured ones by 0.5 eV on average, and was about as often too wide as too narrow.", "r²SCAN+U can choose the wrong magnetic order, or give one to a crystal that really has none."], "caution": "The crystal's structure or ground state is in some doubt; see the notes after the results.", "structure": {"cell": {"a": 6.864, "b": 7.574, "c": 7.396, "beta": 112.02}, "sites": [["Mn", "4c", 0.25, 0.25, 0], ["H", "8f", 0.088, 0.0238, 0.7033], ["P", "4e", 0, 0.4226, 0.25], ["O", "4e", 0, 0.8999, 0.25], ["O", "8f", 0.0368, 0.306, 0.0969], ["O", "8f", 0.1971, 0.461, 0.8452]], "relaxed_in": "r²SCAN+U (U = 1.7 eV on Mn)", "starting_structure": "a measured one from the Crystallography Open Database"}, "values": {"filled_shells": {"Mn 3d": {"electrons_per_atom": 4.9, "centre_eV": -3.29, "lower_mark_eV": -5.9, "upper_mark_eV": -0.6}, "H 1s": {"electrons_per_atom": 0.4, "centre_eV": -7.5, "lower_mark_eV": -8.6, "upper_mark_eV": -4.4}, "P 3p": {"electrons_per_atom": 1.0, "centre_eV": -5.45, "lower_mark_eV": -6.7, "upper_mark_eV": -2.5}, "O 2p": {"electrons_per_atom": 5.0, "centre_eV": -3.49, "lower_mark_eV": -7.3, "upper_mark_eV": -0.9}}, "shares_within_0.3_eV_of_the_valence_band_top_percent": {"O 2p": 57, "Mn 3d": 39, "the rest": 4}, "shares_within_0.3_eV_of_the_conduction_band_bottom_percent": {"Mn 3d": 57, "O 2p": 32, "P 3p": 2, "the rest": 9}, "shares_of_the_highest_filled_state_percent": {"O 2p": 58, "Mn 3d": 38, "the rest": 3}, "shares_of_the_lowest_empty_state_percent": {"Mn 3d": 60, "O 2p": 30, "P 3p": 2, "the rest": 9}}, "ground_state": {"method": "r²SCAN+U", "program": "our DFT code", "energy_above_hull_meV_per_atom": 0, "magnetic_order": "antiferromagnetic"}, "notes_on_the_results": {"notes": ["The remaining notes are on the crystal's structure and ground state.", "The electrons with a U may settle in several states, and this is the lowest that a search found in this cell."]}, "run_times": {"this_property": ["Our DFT code, r²SCAN+U single point with density of states (36 atoms, 4×4×4 k-mesh, 576-point k-mesh for the density of states, spin-polarised): 90 s on 16 vCPUs (AMD EPYC)."]}}